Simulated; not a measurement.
{"formula": "PdCuAuGa", "space_group": "Pmmm", "property": "optical response and colour of a metal", "method": {"name": "r²SCAN", "program": "dft", "known_error": "In our tests on 21 metals, its reflectance near 633 nm missed the measured one by 4 percentage points in the median, but by 19 to 28 in copper, TiN and AuAl₂, and in an earlier test by 38 in VN."}, "notes": ["The spectrum is that of independent particles, without local fields or spin–orbit coupling. The free electrons' damping isn't calculated, but taken as 0.1 eV. The transitions between bands are smeared by 0.1 eV, and their lifetimes, which would smooth peaks and dips, are left out.", "A reflectance is a flat surface's at normal incidence, and the colour is that of its mirror reflection in daylight. They and ε are means over polarisations. The film is free-standing and has that mean ε, and the sunlight is AM1.5G. The sphere is far smaller than the wavelength, and a value for a range is a mean over photon energy.", "r²SCAN puts the filled d bands of Cu and Au too high, so any transitions from them begin too low, in a true metal by some tenths of an eV.", "The lowest plasmon is taken as the first energy at which ε₁ rises through zero with an ε₂ under 2, or under 5 if that zero is sharp."], "values": {"unscreened_plasma_energy_of_free_electrons_eV": 6.88, "least_unscreened_plasma_energy_over_polarisations_eV": 6.44, "polarisation_of_plasmon_and_onset": "along a", "lowest_plasmon_eV": null, "interband_onset_eV": null, "reflectance_percent": {"450 nm": 51, "550 nm": 56, "633 nm": 56, "650 nm": 56}, "permittivity_at_633_nm": {"ε1": -4.9, "ε2": 15}, "interband_ε2": {"0.5 eV": 30, "0.75 eV": 31, "1 eV": 27, "1.25 eV": 16, "1.5 eV": 12, "2 eV": 14, "3 eV": 9.4, "5 eV": 7.1}, "plasmonic_quality_−ε1/ε2_at_633_nm": 0.33, "colour_CIELAB": {"L*": 80, "a*": -2, "b*": 5, "C*": 5}, "sunlight_absorbed_by_an_opaque_piece_percent": 34, "daylight_through_a_10_nm_film_percent": 30, "width_of_hyperbolic_range_eV": 0.0, "absorption_of_a_small_sphere_in_water_um2_per_um3": {"400 to 700 nm": 21, "700 to 1350 nm": 5.6}, "mean_interband_ε2_from_800_to_2500_nm": 23}, "structure": {"cell": {"a": 3.638, "b": 3.912, "c": 4.092}, "sites": [["Pd", "1a", 0, 0, 0], ["Cu", "1d", 0.5, 0, 0.5], ["Au", "1g", 0, 0.5, 0.5], ["Ga", "1f", 0.5, 0.5, 0]], "relaxed_in": "r²SCAN", "starting_structure": "a calculated one from the Alexandria database"}, "ground_state": {"method": "r²SCAN", "program": "dft", "energy_above_hull_meV_per_atom": 69, "magnetic_order": "none"}, "notes_on_the_results": {"notes": ["The free electrons' plasma energy is 6.88 eV (7.6 along a, 6.6 along b and 6.4 along c). The plasmon is given for light polarised along a, where the crystal conducts best. That polarisation's ε₁ first rises through zero at 4.55 eV, but with an ε₂ of 7.3 that is too damped to count as a plasmon. That polarisation has no plasmon up to 24 eV.", "For light polarised along a, the ε₂ of the transitions between bands is already over 1 at 0.3 eV, the lowest energy that is looked at, so no onset is given.", "At 633 nm, by axis, ε is −7.9 + 15i along a, −5.7 + 16i along b and −1.2 + 13i along c. Depending on the polarisation, it reflects 62% along a, 58% along b and 49% along c, a contrast of 13 points.", "The absorption of a small sphere of it in water has no strong, clear peak between 0.5 and 5 eV, but rises to 65 μm² per μm³ by 5 eV. The sphere's plasmon needs ε₁ near −3.5 and a small ε₂.", "From 2.95 eV to 3.86 eV, ε₁ is negative for one polarisation and positive for another, and that is the widest of several such stretches. But to count as hyperbolic it has to be larger in size than ε₂ in both, and no such range is 0.05 eV wide. Within that stretch it comes nearest at 3.32 eV, where ε is −1.9 + 9.7i along a, −2.7 + 10i along b and 1.2 + 10i along c."]}, "run_times": {"this_property": ["r²SCAN single point with independent-particle optics (4 atoms, 1,008 k-points, 504-point k-mesh for the optics, 60 bands, k·p interpolation between the k-points): 37 s on 4 vCPUs (AMD EPYC)."]}}